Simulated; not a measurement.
{"formula": "Na2HPO3", "space_group": "P2_1/c", "property": "effective masses", "method": {"name": "r²SCAN without spin–orbit coupling or phonons, as the bare bands' conductivity masses, averaged over each edge's carriers at 300 K", "program": "The DFT code and BoltzTraP2 26.3.1", "known_error": "We have no test on bands as narrow as its holes', whose masses depend strongly on the functional, and whose real carriers often hop as small polarons, while in our tests the electrons' masses of 12 semiconductors were 8% off HSE06's."}, "notes": ["A carrier's mass is the harmonic mean over directions.", "The distance to the next band is the least at one k-point, among the states within 0.1 eV of the edge.", "A density-of-states mass gives the effective density of states at 300 K, and can lie under the conductivity mass where a band isn't parabolic.", "Coordinates of k are in the reciprocal axes of the conventional cell.", "The remaining notes are on the crystal's structure and ground state.", "The gap in r²SCAN is typically 20 to 30% too narrow, by our tests."], "structure": {"cell": {"a": 4.987, "b": 6.92, "c": 10.723, "beta": 115.47}, "sites": [["Na", "4e", 0.0258, 0.0615, 0.2552], ["Na", "4e", 0.381, 0.1957, 0.6056], ["H", "4e", 0.4246, 0.5692, 0.5864], ["P", "4e", 0.2573, 0.7383, 0.5729], ["O", "4e", 0.0117, 0.1851, 0.9017], ["O", "4e", 0.1694, 0.6902, 0.9252], ["O", "4e", 0.4631, 0.6232, 0.1846]], "relaxed_in": "r²SCAN", "starting_structure": "a calculated one from the Materials Project"}, "values": {"electron_mass_mₑ": 1.8, "electron_masses_by_direction_mₑ": {"at 11° from c": 0.95, "at 11° from the normal to the bc plane": 2.2, "along b": 5.6}, "electron_density_of_states_mass_mₑ": 2.6, "effective_density_of_conduction_states_at_300_K_per_cm3": 1.1e+20, "conduction_bottom_at": "Γ", "distance_to_the_next_conduction_band_eV": 0.26, "hole_mass_mₑ": 15, "hole_masses_by_direction_mₑ": {"along b": 11, "at 18° from a": 14, "at 18° from the normal to the ab plane": 26}, "hole_density_of_states_mass_mₑ": 9.5, "effective_density_of_valence_states_at_300_K_per_cm3": 7.3e+20, "valence_top_at": "zone-boundary point k = (0.5, 0, 0)", "distance_to_the_next_valence_band_eV": 0.0}, "ground_state": {"method": "r²SCAN", "program": "dft", "energy_above_hull_meV_per_atom": 0, "magnetic_order": "none"}, "run_times": {"this_property": ["r²SCAN single point with band energies, 6 runs (28 atoms, 30 k-points): from 9 s (bands at 46 k-points) to 36 s (bands at 320 k-points) on 16 vCPUs (AMD EPYC), summing to 2.3 min.", "BoltzTraP2, band interpolation and Boltzmann transport (28 atoms, 7 bands, 608 irreducible k-points): 15 s on 4 vCPUs (Intel Xeon).", "Together these used 38 vCPU-minutes."]}}